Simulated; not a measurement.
{"formula": "Ca2Nb2O7", "space_group": "Fd-3m", "property": "Bader charges", "method": {"name": "r²SCAN, with Bader's analysis of the density", "program": "our DFT code", "known_error": "In our tests on over 100 crystals, our DFT code's and VASP's mean charges of an element differed by 0.01 e in the median, and by about 0.3 e at most, in perchlorates, where our DFT code's match a calculation with all the electrons."}, "notes": ["Sites are numbered by element in the order of the structure's list, and are given only where an element's atoms differ by 0.05 e or more.", "A Bader charge is not an oxidation state: in a salt it's usually smaller, and in an alloy it also counts how the atoms share the space.", "Our own script averages the atoms' charges, and gives any maximum of the density on a bond between two like atoms of a non-metal or metalloid to those atoms.", "The remaining notes are on the crystal's structure and ground state.", "A real form can lie above another if it is made at high pressure or temperature. DFT can also misrank two forms, as r²SCAN puts rutile above anatase, and hcp Co above bcc.", "The gap in r²SCAN is typically 20 to 30% too narrow, by our tests."], "values": {"mean_charges_e": {"Ca": 1.61, "Nb": 2.93, "O": -1.3}, "charges_of_unlike_sites_e": {"O1": -1.5, "O2": -1.26}, "mean_basin_volumes_Å3": {"Ca": 12.2, "Nb": 8.7, "O": 14.3}}, "structure": {"origin_choice": 2, "cell": {"a": 10.435}, "sites": [["Ca", "16c", 0, 0, 0], ["Nb", "16d", 0.5, 0.5, 0.5], ["O", "8a", 0.125, 0.125, 0.125], ["O", "48f", 0.4325, 0.125, 0.125]], "relaxed_in": "r²SCAN", "starting_structure": "a calculated one from the Materials Project"}, "ground_state": {"method": "r²SCAN", "program": "our DFT code", "energy_above_hull_meV_per_atom": 39, "magnetic_order": "none"}, "notes_on_the_results": {"notes": ["The remaining notes are on the crystal's structure and ground state.", "The crystal lies 39 meV per atom above another structure of this formula, in space group Pna2_1."]}, "run_times": {"this_property": ["Our DFT code, r²SCAN single point with Bader charges (22 atoms, 5×5×5 k-mesh): 8 s on 4 vCPUs (AMD EPYC)."]}}